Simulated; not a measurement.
{"formula": "SrCa3O4", "space_group": "Pm-3m", "property": "point defect", "of": {"defect": "Fe on Ca's site"}, "method": {"name": "r²SCAN supercell at one k-point, searched from several starting structures in PBEsol, relaxed in VASP, given its energies by single points in our DFT code, corrected for its size, and set against HSE06's band edges", "program": "VASP 6.6.1 for the supercells' structures, with our DFT code for their energies, our DFT code for the band edges and the permittivity, and pydefect 0.10.1 for the correction", "known_error": "Twenty-nine levels of Ti to Cu, nearly all in tetrahedral semiconductors, were 0.2 eV from measured ones on average, but both in gaps of over 3.5 eV were 0.8 too high; formation energies were 0.5 eV off for Schottky and Frenkel pairs, nearly all in halides, and a like calculation of neutral oxygen vacancies was 0.8 eV off. All those tests but the oxygen vacancies' had VASP's energies for the supercells, and not our DFT code's. The cells weren't relaxed again in our DFT code, which would usually change the energies only slightly. A capture's relaxation and emission peak are more sensitive to that."}, "notes": ["The remaining notes are on the crystal's structure and ground state.", "The gap in r²SCAN is typically 20 to 30% too narrow, by our tests."], "caution": "Some of these results are doubtful; see the notes after them.", "values": {"host_band_gap_eV": 5.03, "stable_charges": [3, 2, 1, 0, -1], "transition_levels": [{"charges": "+3/+2", "above_valence_band_eV": 0.04, "below_conduction_band_eV": 4.99}, {"charges": "+2/+1", "above_valence_band_eV": 0.92, "below_conduction_band_eV": 4.1}, {"charges": "+1/0", "above_valence_band_eV": 2.57, "below_conduction_band_eV": 2.45}, {"charges": "0/-1", "above_valence_band_eV": 4.14, "below_conduction_band_eV": 0.88}], "formation_energy_with_fermi_level_at_valence_band_top_eV": {"+4": -1.48, "+3": -2.03, "+2": -2.0, "+1": -1.07, "0": 1.5, "-1": 5.64, "-2": 10.85}, "formation_energy_with_fermi_level_in_mid_gap_eV": 1.44, "growth_for_these_energies": {"favours_the_defect": "most", "chemical_potentials_from_elements_at_0_K_eV": {"Fe": 0.0, "Ca": -3.15}, "in_equilibrium_with": ["the phases into which the crystal would decompose, in its place", "elemental Fe", "solid CaO from the Materials Project", "solid SrO from the Materials Project", "solid Sr₃Fe₂O₆ from the Materials Project"]}, "unpaired_electrons": {"+3": 3, "+2": 4, "+1": 5, "0": 4, "-1": 3}, "capture_of_a_carrier": {"charge_before": 0, "captures": "hole", "zero_phonon_line_eV": 2.57, "relaxation_energy_eV": 1.33, "mean_phonon_energy_meV": 43, "huang_rhys_factor": 31.1, "classical_barrier_to_nonradiative_capture_eV": 0.29, "emission_peak_if_radiative_eV": 1.24, "emission_width_at_300_K_eV": 0.68}}, "structure": {"cell": {"a": 4.901}, "sites": [["Sr", "1a", 0, 0, 0], ["Ca", "3c", 0, 0.5, 0.5], ["O", "1b", 0.5, 0.5, 0.5], ["O", "3d", 0.5, 0, 0]], "relaxed_in": "r²SCAN", "starting_structure": "a calculated one from the Materials Project"}, "ground_state": {"method": "r²SCAN", "program": "our DFT code", "energy_above_hull_meV_per_atom": 45, "magnetic_order": "none"}, "notes_on_the_results": {"notes": ["Charges from +4 to −2 were calculated, in a supercell of 64 atoms whose images lie 9.8 Å apart. There, at one mean-value k-point, away from Γ, VASP relaxed 42 defect structures with PBEsol, and then, with r²SCAN, the best at each charge that the defect held. A relaxation stops, often at its first step in the second functional, once it is predicted to gain under 4 meV more in the first or 8 meV in the second, and that gain is counted. One that runs out of steps may have up to 50 meV left. The size correction (after Kumagai and Oba) uses a static permittivity of 18.2.", "Aligned by the mean electrostatic potential, HSE06's valence-band top lies 0.77 eV below r²SCAN's, and its conduction-band bottom 0.37 eV above r²SCAN's, whose gap is 3.88 eV with the supercell's settings. Unless it is said below, a deep level stays put while those edges move, so its depth changes by that edge's shift.", "The formation energies and levels are from single points in our DFT code with r²SCAN, at the same k-point, on the structures that VASP relaxed: the perfect cell's and the defect's at charges of +4, +3, +2, +1, 0, −1 and −2. The elements' energies are our DFT code's too, as the chemical potentials are. The structures, the spins, the orbitals that decide which states count and the relaxation that follows a capture are VASP's. So are r²SCAN's own gap and band edges above, and the energy by which the perfect crystal traps a carrier, which therefore compares only roughly with the energies here.", "At a charge of 0, with four unpaired electrons and 91% of the atoms' spin on one Fe, it has 3 O at 1.96 Å, where Ca had 6 O at 2.45 Å (of which 3 O are now 3.12 Å away), and lies 0.7 Å off the site. At a charge of −1, with three unpaired electrons and 95% of the atoms' spin on one Fe, it has 3 O at 2.20 to 2.23 Å, where Ca had 6 O at 2.45 Å (of which 3 O are now 2.88 to 2.96 Å away), and lies 0.5 Å off the site. At a charge of +1, with five unpaired electrons and 84% of the atoms' spin on one Fe, it has 4 O at 1.95 to 2.02 Å, where Ca had 6 O at 2.45 Å (of which 2 O are now 2.96 Å away), and lies 0.4 Å off the site. At a charge of +2, with four unpaired electrons and 87% of the atoms' spin on one Fe, it has 5 O at 1.90 to 2.09 Å, where Ca had 6 O at 2.45 Å (of which 1 O is now 2.93 Å away), and lies 0.3 Å off the site. At a charge of +3, with three unpaired electrons and 86% of the atoms' spin on one Fe, it has 5 O at 1.82 to 1.90 Å, where Ca had 6 O at 2.45 Å (of which 1 O is now 2.94 Å away), and lies 0.3 Å off the site.", "These energies put the crystal 45 meV per atom above its competing phases of other formulas, so it is taken as level with them, which narrows the chemical potentials' range or fixes them.", "At a charge of 0 the defect can capture a hole from the valence-band top, which frees 2.57 eV. The atoms then move, by 4.7 amu^½ Å in mass-weighted distance, and give 1.33 eV to phonons, so the emission peaks at 1.24 eV. Of that relaxation, 0.44 eV is the correction for the cell's size, mostly for the ions' polarisation beyond it. The motion and its forces are only those within the cell. By the forces that set off that motion, the phonons' mean energy is 43 meV, and so the Huang–Rhys factor is 31. That makes the band 0.56 eV wide at half its height in the cold, and 0.68 eV at 300 K. The two states' parabolas cross 0.29 eV up, which is the classical barrier to capture without light. Any error in HSE06's gap passes into these energies. Stiff modes rule the phonons' mean energy, so the Huang–Rhys factor is a lower bound. This isn't the light of a transition within Fe's own d or f shells, which wasn't calculated. The hole is taken from its band's edge, though by this method it first traps itself in this crystal, by 0.41 eV, which would lower the zero-phonon line by as much. In our tests in GaN, this method's emission peaks were 0.15 to 0.9 eV too low.", "At a charge of +4 and −2 at least one starting structure didn't settle, or rearranged the whole cell, and is left out. Where Fe has a partly filled d or f shell, its levels are less sure, since r²SCAN misplaces such a shell. That near the valence-band top, and at so high a charge, (+3/+2) may not lie in the gap at all, given the error of the correction for the cell's size.", "O₂ is taken as no richer than at 1000 K and 1 bar, and all else is at 0 K. With the Fermi level less than 1.07 eV above the valence-band top its energy is below zero, so it would form until it had pushed the Fermi level back.", "At a charge of +4, where it isn't stable, the last carriers may be the band's own, which only so small a cell holds near the defect. The size correction reaches 1.5 eV, so the energy at a charge of +4 is less sure. The level (+3/+2) lies inside r²SCAN's own valence band, and would leave the gap if it moved with that edge to HSE06's. By this method, the last hole at a charge of +3 is bound hardly more deeply, if at all, than one that traps itself in the perfect crystal, which gains 0.41 eV with its self-interaction avoided. So it may belong or pass to the host, and that charge may not be stable. An electron that might trap itself beside it wasn't sought. Only the nearest neighbours are listed, so longer bonds may be left out. HSE06 often makes so wide a gap too narrow, by a few tenths of an eV or, in the widest, by over 2 eV, so levels may lie further from one edge or both than is given, and one just inside the true gap may be missed. The edges' error also passes into the formation energies of charged states, and of those with a shallow or localised carrier."]}, "run_times": {"this_property": ["Our DFT code, r²SCAN single point, 9 runs: from 4 s (8 atoms, 5×5×5 k-mesh) to 3.4 min (64 atoms, 1 k-point, spin-polarised, charged cell) on 4 vCPUs (Intel Xeon), summing to 16 min.", "Our DFT code, HSE06 single point (8 atoms, 54 k-points): 6 s on 16 vCPUs (Intel Xeon).", "Our DFT code, r²SCAN single point with band energies (8 atoms, 256 k-points, bands at 4 k-points): 6 s on 4 vCPUs (Intel Xeon 6975P-C).", "Our DFT code, r²SCAN DFPT Γ-point phonons, permittivity and Born charges with their ground state (8 atoms, 5×5×5 k-mesh, further k-points of its own for the field's response): 37 s on 4 vCPUs (Intel Xeon Platinum 8375C).", "pydefect, finite-size charge corrections, 44 runs: 2 to 3 s each on 4 vCPUs, summing to 1.8 min.", "Its runs, timed or not, include those on the perfect crystal, and any on an element, but not those behind its hull of competing phases."]}}